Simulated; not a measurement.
{"formula": "Y4PTe2Se", "space_group": "P2/m", "property": "electric field gradients and quadrupole couplings", "method": {"name": "r²SCAN+rVV10", "program": "dft", "known_error": "In our tests on 74 crystals, 83 quadrupole couplings of various elements lay typically 10% from the measured ones, and within 25% four times in five, though small ones can be far off."}, "notes": ["The gradients are for atoms at rest. Vzz is the tensor's principal value of largest size. A site's number counts its element's sites in the structure's order.", "Spin–orbit coupling is left out, which can move the gradients at and beside Te. In our tests it moved some heavy elements' by next to nothing, and Bi's in Bi₂Se₃ by over half."], "caution": "Some of these results are doubtful; see the notes after them.", "values": {"sites": {"Y1": {"Vzz_1e21_V_per_m2": -2.84, "asymmetry": 0.22}, "Y2": {"Vzz_1e21_V_per_m2": 2.5, "asymmetry": 0.11}, "P": {"Vzz_1e21_V_per_m2": 0.25, "asymmetry": 0.13, "Vzz_axis": "at 77° to its shortest bond (to Y)"}, "Te1": {"Vzz_1e21_V_per_m2": 4.85, "asymmetry": 0.42}, "Te2": {"Vzz_1e21_V_per_m2": 5.42, "asymmetry": 0.34}, "Se": {"Vzz_1e21_V_per_m2": -1.01, "asymmetry": 0.77}}}, "structure": {"cell": {"a": 7.185, "b": 4.135, "c": 7.395, "beta": 108.77}, "sites": [["Y", "2m", 0.2483, 0, 0.7853], ["Y", "2n", 0.2253, 0.5, 0.2105], ["P", "1a", 0, 0, 0], ["Te", "1f", 0, 0.5, 0.5], ["Te", "1g", 0.5, 0, 0.5], ["Se", "1e", 0.5, 0.5, 0]], "relaxed_in": "r²SCAN+rVV10", "starting_structure": "a calculated one from the Alexandria database"}, "ground_state": {"method": "r²SCAN+rVV10", "program": "dft", "energy_above_hull_meV_per_atom": 8, "magnetic_order": "none"}, "notes_on_the_results": {"notes": ["At P, a coarser mesh of k-points changes the gradient by 6%.", "By Löwdin's projections, P's p orbital along the axis of Vzz holds 1.35 electrons, and the two across it 1.34 each on average. These counts move charge from anions to cations, so they compare only between sites with like neighbours, and to about 0.03 electron. In our tests an imbalance of under 0.2 electron followed the gradient poorly.", "At Y1, Y2, Te1, Te2 and Se, a coarser mesh of k-points may change the gradient by up to a quarter, or by 0.04 × 10²¹ V/m² where it is small."]}, "run_times": {"this_property": ["r²SCAN+rVV10 single point with electric field gradients, 2 runs (8 atoms): 21 s (972 k-points) and 38 s (1,936 k-points) on 16 vCPUs (AMD EPYC).", "r²SCAN+rVV10 single point (8 atoms, 420 k-points): 18 s on 16 vCPUs (AMD EPYC).", "Together these used 21 vCPU-minutes."]}}